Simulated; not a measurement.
{"material": "amorphous Ta₇₆Zr₁₃Hf₁₁ oxide", "family": "amorphous high-κ oxides", "design": {"base": "Ta", "second": "Zr", "second_percent": 13, "third": "Hf", "third_percent": 11, "fourth": null, "fourth_percent": 0, "nitrogen": 0}, "nominal_atomic_percent": {"Hf": 3.25, "O": 70.41, "Ta": 22.49, "Zr": 3.85}, "method": "One cell of this glass, which learned potentials quenched from the melt and DFT then relaxed. One cell's values scatter about the glass's. Springs kept the hot anions from pairing. So fast a quench leaves more disorder than a real glass has, and the composition may really crystallise or unmix. VASP then calculated the cells in r²SCAN+rVV10 at one k-point, without spin. A cell counts as relaxed if no force is over 0.15 eV/Å. A learned potential proposes how the ions follow a strain or a field, and directions in which it slides are pinned. That can leave one cell's modulus a fifth too high. The moduli are Voigt's averages, an upper bound. Neighbours are counted within 1.32 times the cation's usual distance to its three nearest anions, and their means are over the cations. The mean bond length averages each kind of bond's median. The formation energy is from the elements' crystals and molecules, whose runs had their own cutoff and k-meshes, with no correction. The electrons' responses are plain r²SCAN's. The spectrum is of independent electrons on a finer mesh, with the empty bands raised by HSE06's shift. Tauc's line is fitted where α is 30,000 to 200,000 per cm, and no gap is given where it ends well below the cells' lowest transitions. The index is at 633 nm, from ε∞ in a finite field, with that spectrum's dispersion.", "check_against_measurements": {"summary": "Against measurements on dense films and bulk glasses of oxides and oxynitrides, this method's mean error, and its root-mean-square error in a change, were: density 1% low and 5% (45 cases); Young's modulus 18% low and 21% (29 cases); index 1% high and 3% (34 cases); dielectric constant κ 3% low and 37% (76 cases); Tauc gap 13% low and 23% (31 cases, and 1 with no value). Over amorphous materials of all sorts, they were 1% high and 2% for 50 bond lengths, and 1% high and 13% for 53 coordination numbers. No formation energy or thermal conductivity was compared.", "properties": {"density": {"bar": "met", "least_change_taken_as_resolved": "12%"}, "Young's modulus": {"bar": "missed, with an error in a change of 21% (23% among films), against a bar of 11% and 64% for predicting no change", "least_change_taken_as_resolved": "26%"}, "refractive index": {"bar": "missed, with an error in a change of 4.1% among films, against a bar of 3.5% and 19% for predicting no change", "least_change_taken_as_resolved": "7%"}, "dielectric constant κ": {"bar": "missed, with an error in a change of 37% (45% among films), against a bar of 15% and 90% for predicting no change", "least_change_taken_as_resolved": "57%"}, "Tauc gap": {"bar": "missed, with an error in a change of 23%, against a bar of 9% and 39% for predicting no change", "least_change_taken_as_resolved": "26%"}, "mean bond length": {"bar": "missed, with an error in a change of 2.7% among films, against a bar of 2% and 22% for predicting no change", "least_change_taken_as_resolved": "4%"}, "mean coordination number": {"bar": "missed, with an error in a change of 13% (15% among films), against a bar of 10% and 69% for predicting no change", "least_change_taken_as_resolved": "17%"}}}, "atoms_in_the_cell": {"Hf": 3, "O": 69, "Ta": 22, "Zr": 4}, "density_g_per_cm3": 7.196, "youngs_modulus_gpa": 76.684, "mean_coordination": 5.724, "mean_bond_length_angstrom": 1.994, "formation_energy_ev_per_atom": -3.144, "bulk_modulus_gpa": 52.669, "shear_modulus_gpa": 30.495, "failures": [], "structure_from_the_learned_potential": {"cubic_cell_side_angstrom": 11.254, "positions_angstrom": {"Hf": [[8.283, 3.756, 7.046], [6.756, 9.571, 2.546], [10.869, 6.021, 10.77]], "O": [[0.022, 7.098, 1.315], [6.083, 9.327, 7.065], [6.776, 10.338, 4.468], [0.282, 4.712, 1.019], [10.527, 9.533, 1.538], [4.483, 10.198, 9.418], [2.875, 4.528, 0.65], [10.129, 10.886, 8.517], [10.781, 7.95, 3.621], [0.039, 0.149, 3.213], [0.815, 5.459, 3.971], [8.932, 1.728, 10.292], [2.839, 0.167, 2.548], [0.637, 10.453, 10.787], [2.827, 2.52, 8.383], [5.79, 2.748, 3.403], [7.942, 5.756, 6.837], [9.402, 8.928, 7.176], [6.02, 8.207, 10.284], [3.082, 1.177, 10.694], [4.156, 5.318, 4.975], [6.747, 0.4, 1.845], [11.252, 2.691, 4.026], [1.276, 3.179, 6.452], [8.754, 9.327, 3.127], [5.12, 5.179, 2.091], [6.11, 7.918, 3.398], [1.101, 0.375, 7.096], [4.488, 4.275, 9.748], [7.833, 3.113, 1.036], [5.122, 2.635, 0.381], [6.472, 3.39, 6.293], [2.17, 1.03, 4.832], [1.068, 7.557, 10.366], [0.882, 8.966, 7.959], [2.352, 3.242, 2.953], [1.715, 6.955, 6.366], [10.46, 4.107, 9.93], [4.034, 6.902, 0.144], [7.943, 7.842, 5.465], [9.033, 1.987, 7.534], [7.647, 8.229, 1.151], [10.373, 4.232, 7.269], [10.768, 6.733, 8.537], [2.801, 9.265, 0.389], [8.107, 7.154, 8.912], [8.895, 5.498, 0.022], [2.681, 6.443, 2.73], [1.559, 5.308, 8.9], [0.631, 9.42, 5.25], [0.839, 1.72, 1.273], [7.739, 3.932, 9.062], [3.295, 7.748, 8.883], [8.974, 4.187, 5.013], [4.096, 0.325, 7.052], [7.455, 0.1, 7.07], [9.586, 10.56, 5.403], [0.511, 1.914, 9.566], [10.145, 6.383, 5.717], [1.51, 8.888, 2.413], [8.844, 6.398, 2.96], [3.944, 2.712, 5.712], [7.107, 10.912, 9.441], [4.968, 9.54, 1.553], [6.452, 5.675, 10.961], [9.572, 7.749, 11.045], [6.55, 5.358, 4.363], [3.443, 8.513, 3.95], [5.555, 1.63, 8.781]], "Ta": [[11.175, 10.193, 6.995], [9.315, 7.064, 7.359], [1.248, 0.963, 10.918], [8.264, 6.039, 4.718], [1.319, 1.609, 3.251], [10.517, 9.879, 3.858], [4.185, 8.548, 10.339], [2.698, 1.532, 6.571], [6.369, 2.182, 1.702], [7.61, 7.141, 10.687], [3.288, 9.666, 2.397], [4.663, 5.175, 0.263], [5.665, 10.898, 8.103], [8.711, 3.643, 10.56], [9.499, 7.875, 1.864], [0.827, 8.809, 0.548], [7.63, 9.719, 5.949], [5.27, 3.779, 4.957], [1.567, 7.136, 8.218], [1.744, 4.821, 2.141], [4.229, 2.441, 9.718], [8.623, 0.643, 8.754]], "Zr": [[4.721, 6.578, 3.5], [0.703, 3.571, 8.38], [11.075, 4.249, 5.295], [1.425, 7.446, 4.263]]}}, "structure_relaxed_by_dft": {"cubic_cell_side_angstrom": 11.136, "positions_angstrom": {"Hf": [[8.015, 3.701, 6.954], [6.717, 9.59, 2.316], [10.856, 5.863, 10.786]], "O": [[0.103, 6.917, 1.475], [5.949, 9.29, 6.846], [6.488, 10.394, 4.214], [0.194, 4.48, 1.125], [10.417, 9.435, 1.649], [4.425, 10.059, 9.316], [2.744, 4.847, 0.586], [9.911, 10.583, 8.342], [10.697, 7.86, 3.675], [11.089, 0.252, 3.294], [0.895, 5.408, 4.013], [8.798, 1.672, 10.158], [2.881, 0.232, 2.494], [0.513, 10.191, 10.595], [2.689, 2.528, 8.256], [5.638, 2.638, 3.524], [7.825, 5.728, 6.755], [9.903, 8.363, 6.989], [6.154, 8.189, 10.136], [3.027, 1.124, 10.486], [3.953, 5.397, 4.738], [6.538, 0.538, 1.72], [0.042, 2.865, 3.722], [0.944, 3.04, 6.37], [8.608, 9.239, 3.157], [5.138, 4.805, 2.018], [5.989, 7.951, 3.117], [1.108, 0.315, 7.134], [4.389, 4.316, 9.568], [7.655, 3.148, 1.071], [4.911, 2.738, 0.327], [6.158, 3.491, 6.339], [2.067, 1.022, 4.74], [1.253, 7.295, 10.442], [1.187, 8.854, 8.136], [2.479, 3.192, 2.757], [1.776, 6.897, 6.439], [10.347, 4.016, 9.867], [4.352, 6.969, 0.623], [7.746, 7.872, 5.294], [9.034, 2.043, 7.415], [7.685, 8.201, 1.075], [10.13, 4.513, 7.274], [10.901, 6.565, 8.702], [2.711, 9.201, 0.417], [8.262, 7.059, 8.798], [8.843, 5.451, 0.071], [2.621, 6.474, 2.683], [1.715, 5.077, 8.799], [0.716, 9.372, 5.238], [0.802, 1.55, 1.175], [7.621, 3.893, 9.001], [3.484, 7.473, 9.117], [8.731, 4.056, 4.986], [4.013, 0.357, 6.926], [7.314, 0.195, 6.889], [9.368, 10.328, 5.411], [0.395, 1.786, 9.412], [9.981, 6.222, 5.466], [1.484, 8.932, 2.462], [8.696, 6.278, 2.943], [3.638, 2.854, 5.662], [7.027, 10.786, 9.271], [4.921, 9.538, 1.236], [6.42, 5.658, 10.774], [9.696, 7.674, 11.012], [6.355, 5.371, 4.29], [3.466, 8.473, 3.908], [5.49, 1.644, 8.661]], "Ta": [[0.08, 9.84, 7.062], [9.53, 6.592, 7.381], [1.204, 0.803, 10.696], [8.057, 6.048, 4.724], [1.315, 1.628, 3.111], [10.413, 9.782, 3.863], [4.359, 8.53, 10.477], [2.538, 1.486, 6.496], [6.124, 2.315, 1.728], [7.685, 7.061, 10.549], [3.293, 9.607, 2.353], [4.627, 5.122, 0.218], [5.546, 10.788, 7.96], [8.582, 3.56, 10.502], [9.448, 7.733, 1.948], [0.805, 8.661, 0.589], [7.419, 9.737, 5.632], [5.017, 3.826, 4.913], [1.789, 6.956, 8.34], [1.668, 4.8, 2.191], [4.133, 2.463, 9.55], [8.521, 0.618, 8.561]], "Zr": [[4.698, 6.498, 3.183], [0.593, 3.5, 8.308], [10.808, 4.219, 5.176], [1.536, 7.397, 4.328]]}}, "run_times": ["melt and quench on the learned potential PET-MAD-S 1.6 (with VASP's single points, to correct its pressure), 6 runs (98 atoms): 4,990 to 9,103 s each on 4 vCPUs (AMD EPYC, Intel Xeon).", "r²SCAN+rVV10 relaxation in VASP, 6 runs (98 atoms): 226 to 2,186 s each on 16 vCPUs (AMD EPYC).", "r²SCAN response to a field in VASP, 4 runs (98 atoms): 1,248 to 2,704 s each on 16 vCPUs (AMD EPYC, Intel Xeon).", "r²SCAN+rVV10 force constants in VASP, 4 runs (98 atoms): 783 to 873 s each on 16 vCPUs (AMD EPYC).", "r²SCAN+rVV10 elastic constants in VASP, 6 runs (98 atoms): 539 to 1,638 s each on 16 vCPUs (AMD EPYC, Intel Xeon).", "HSE06 levels in VASP, 4 runs (98 atoms): 313 to 494 s each on 16 vCPUs (AMD EPYC, Intel Xeon).", "r²SCAN optical spectrum in VASP, 4 runs (98 atoms): 645 to 901 s each on 16 vCPUs (AMD EPYC, Intel Xeon)."]}